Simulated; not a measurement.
{"formula": "WTe2", "space_group": "P-6m2", "property": "relaxed structure and formation energy", "method": {"name": "r²SCAN+rVV10", "program": "our DFT code", "known_error": "On layered crystals in our tests, it missed measured formation enthalpies by 0.08 eV per atom and volumes by 1.9% on average. Its competing phases and elements may have used any of our builds. Put on one zero, their energies agreed within 0.13 meV per atom in nine of ten, but about one magnetic run in fifty ended in another state."}, "notes": ["A learned potential took the relaxation's first steps, and DFT finished it. No distortion of lower symmetry was looked for, except any that an order of spins or orbitals brings, so the crystal may be unstable against one.", "The values with spin–orbit coupling rest on a further run, with no atom moved. All the others leave it out. In our tests on six compounds, our DFT code and VASP differed by 0.01 eV per atom on average in the coupling's effect on the formation energy.", "The hull is built from a list of measured and predicted phases of these elements, in the same method. Most of those were relaxed by a learned potential and then loosely by DFT, which in a few left the potential's cell as it was.", "In our tests the cohesive energies of 22 transition metals missed by 0.4 eV per atom on average, and a compound carries its elements' errors in proportion.", "A label such as W1 counts that element's sites, in the structure's order.", "The formation energy is relative to bcc W and trigonal Te.", "Without spin–orbit coupling, a narrow gap in r²SCAN+rVV10 of a compound of Sb, Te, Hg or Tl can be too wide as well as too narrow.", "With spin–orbit coupling a gap in r²SCAN+rVV10 is usually too narrow, so it needn't be nearer the real one than the gap without."], "structure": {"cell": {"a": 3.543, "c": 28.902}, "sites": [["W", "1a", 0, 0, 0], ["W", "1d", "1/3", "2/3", 0.5], ["W", "2g", 0, 0, 0.2526], ["Te", "2g", 0, 0, 0.4378], ["Te", "2h", "1/3", "2/3", 0.0622], ["Te", "2i", "2/3", "1/3", 0.1904], ["Te", "2i", "2/3", "1/3", 0.3148]], "relaxed_in": "r²SCAN+rVV10", "before_relaxation": {"source": "a calculated one from the Open Quantum Materials Database", "space_group": "P-6m2", "cell": {"a": 3.556, "c": 29.685}, "sites": [["W", "1a", 0, 0, 0], ["W", "1d", "1/3", "2/3", 0.5], ["W", "2g", 0, 0, 0.2509], ["Te", "2g", 0, 0, 0.4387], ["Te", "2h", "1/3", "2/3", 0.0613], ["Te", "2i", "2/3", "1/3", 0.1897], ["Te", "2i", "2/3", "1/3", 0.3122]]}}, "values": {"formation_energy_eV_per_atom": -0.075, "energy_above_hull_meV_per_atom": 40, "cohesive_energy_eV_per_atom": 4.54, "band_gap_eV": 1.09, "gap_is_direct": true, "least_direct_gap_eV": 1.09, "density_g_per_cm3": 9.28, "volume_Å3_per_atom": 26.18, "magnetic_order": "none", "formation_energy_with_spin_orbit_eV_per_atom": -0.044, "band_gap_with_spin_orbit_eV": 0.77, "least_direct_gap_with_spin_orbit_eV": 0.77, "dimensions_of_bonding": 2, "is_polar": false, "nearest_neighbours_Å": {"W–Te": 2.72}, "neighbours": {"W1, W2 and W3": "6 Te at 2.72 Å [WTe₆ trigonal prism]", "Te1, Te2, Te3 and Te4": "3 W at 2.72 Å"}, "shortest_distances_of_other_pairs_Å": {"W–W": 3.54}, "lowest_mixture_of_other_formulas": [{"formula": "W3Te4", "space_group": "R-3", "share_of_atoms": 0.778, "formation_energy_eV_per_atom": -0.055, "structure_is_by_analogy": true}, {"formula": "Te", "share_of_atoms": 0.222}], "energy_above_that_mixture_meV_per_atom": -32}, "measured": ["Measured on WTe2 (1T'): band gap 0.06 eV (monolayer, film, epitaxial, approximate, spin-orbit gap, STS and ARPES).", "Measured on WTe2 (1T' monolayer, Pmn21): band gap 0.06 eV (monolayer, film, ARPES).", "Measured on WTe2 (Pmn21): density 9.43 g/cm³.", "Measured on WTe2 (Pmn21): density 9.4 g/cm³.", "Measured on WTe2 (Pmn21): formation enthalpy -38 kJ/mol (single crystal, 298.15 K, fluorine combustion calorimetry)."], "notes_on_the_results": {"notes": ["Through its 6 Te, each W shares edges with 6 W.", "The strongest bonds, judged by their lengths, form layers, and the shortest contact between those is Te–Te at 4.10 Å.", "The crystal lies 40 meV per atom above another structure of this formula, one from the Materials Project in space group Pmn2_1. That structure has a formation energy of −0.115 eV per atom and 26.3 Å³ per atom, and is listed with 12 atoms in its primitive cell. On its own mesh of k-points, that structure's gap is zero in r²SCAN+rVV10. The Materials Project or the COD lists a sample in that space group.", "No moments survive from a start with parallel spins.", "The band gap is direct, at K. The valence bands are as high at Γ, to within 0.01 eV."]}, "run_times": {"relaxation_and_ground_state": ["The learned potential PET-MAD, first guess at the structure, which DFT may not use (12 atoms): 12 s on 4 vCPUs (AMD EPYC).", "Our DFT code, r²SCAN+rVV10 single point, 2 runs (12 atoms): 10 s (36 k-points) and 17 s (49 k-points, spin-polarised) on 4 vCPUs (AMD EPYC).", "Our DFT code, r²SCAN+rVV10 relaxation (12 atoms, 49 k-points, 7 steps): 28 s on 4 vCPUs (AMD EPYC).", "Our DFT code, r²SCAN+rVV10 relaxation (12 atoms, 242 k-points, 2 steps): 6 s on 16 vCPUs (AMD EPYC).", "Our DFT code, r²SCAN+rVV10 single point with band energies (12 atoms, 49 k-points, bands at 39 k-points): 9 s on 16 vCPUs (AMD EPYC).", "Our DFT code, r²SCAN+rVV10 single point with band energies, 2 runs (12 atoms, 49 k-points): 15 s (bands at 14 k-points) and 17 s (bands at 20 k-points) on 4 vCPUs (AMD EPYC).", "Our DFT code, r²SCAN+rVV10+SOC single point with band energies, 2 runs (12 atoms, 36 k-points): 14 s (with a search for the band edges over many further k-points) and 17 s (bands at 9 k-points) on 16 vCPUs (AMD EPYC).", "Together these used 19 vCPU-minutes."]}}